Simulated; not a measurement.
{"formula": "MgV4O8", "space_group": "Cm", "property": "magnetic ordering temperature, exchange couplings and magnons", "method": {"name": "r²SCAN+U (U = 1 eV on V) fit to collinear orders' energies, with a classical Monte Carlo", "program": "The DFT code and UppASD 6.0.2", "known_error": "On oxides and fluorides with a U it was mostly too low, and came within a quarter of the measured ordering temperature for 7 of 9 in our first test but only 1 of 11 in a second, where it gave 0.1 to 2 times the measured one, and it was far too high for a ferromagnetic iodide."}, "notes": ["The Curie–Weiss temperature is much rougher than an ordering temperature, and can have the wrong sign where couplings compete.", "A coupling's neighbours are the number of such pairs that an atom of its first site has, on average.", "The model lacks the coupling between spins two steps apart along a row of neighbours that repeats every 2.95 Å. Where other fits of ours had such a coupling, it made 23 of 149 otherwise stable orders unstable, so a spiral isn't ruled out for the crystal.", "With a U the couplings and magnons may still be too strong. Classical spins order too low, which can hide that in the temperature.", "An element's sites are numbered as they come in the structure.", "The remaining notes are on the crystal's structure and ground state.", "In our tests on oxides, the gap in r²SCAN with a U missed measured ones by 0.5 eV on average, and was about as often too wide as too narrow.", "r²SCAN+U can choose the wrong magnetic order, or give one to a crystal that really has none."], "caution": "Some of these results are doubtful; see the notes after them.", "values": {"curie_temperature_K": 204, "mean_field_temperature_K": 332, "curie_weiss_temperature_K": 286, "model_keeps_the_order": true, "magnon_bandwidth_meV": 268, "spin_wave_stiffness_meV_Å2": 157, "exchange_stiffness_pJ_per_m": 2.5, "mean_spins_with_what_they_induce_μB": {"V1": 2.0, "V2": 1.0, "V3": 2.0, "V4": 1.0}, "chief_couplings": [{"pair": "V1–V1", "distance_Å": 2.95, "neighbours": 2, "J_meV": 8.3}, {"pair": "V2–V2", "distance_Å": 2.95, "neighbours": 2, "J_meV": 19.2}, {"pair": "V3–V3", "distance_Å": 2.95, "neighbours": 2, "J_meV": -26.5}, {"pair": "V4–V4", "distance_Å": 2.95, "neighbours": 2, "J_meV": 5.9}, {"pair": "V3–V4", "distance_Å": 3.05, "neighbours": 2, "J_meV": 11.3}, {"pair": "V1–V2", "distance_Å": 3.16, "neighbours": 2, "J_meV": 4.0}, {"pair": "V1–V2", "distance_Å": 5.31, "neighbours": 2, "J_meV": 1.9}, {"pair": "V2–V3", "distance_Å": 3.43, "neighbours": 2, "J_meV": 20.9}, {"pair": "V1–V3", "distance_Å": 3.45, "neighbours": 2, "J_meV": 25.7}, {"pair": "V1–V4", "distance_Å": 3.48, "neighbours": 2, "J_meV": 12.5}, {"pair": "V1–V4", "distance_Å": 5.18, "neighbours": 1, "J_meV": 2.7}, {"pair": "V2–V4", "distance_Å": 3.62, "neighbours": 2, "J_meV": 1.7}]}, "structure": {"cell": {"a": 14.23, "b": 2.949, "c": 9.357, "beta": 130.43}, "sites": [["Mg", "2a", 0, 0, 0], ["V", "2a", 0.0177, 0, 0.7065], ["V", "2a", 0.2921, 0, 0.6287], ["V", "2a", 0.5063, 0, 0.3622], ["V", "2a", 0.8086, 0, -0.0023], ["O", "2a", 0.1303, 0, 0.4539], ["O", "2a", 0.2013, 0, 0.9057], ["O", "2a", 0.4544, 0, 0.1013], ["O", "2a", 0.5038, 0, 0.8539], ["O", "2a", 0.5191, 0, 0.5754], ["O", "2a", 0.8118, 0, 0.7911], ["O", "2a", 0.8348, 0, 0.5507], ["O", "2a", 0.8807, 0, 0.2384]], "relaxed_in": "r²SCAN+U (U = 1 eV on V)", "starting_structure": "a calculated one from the Materials Project"}, "ground_state": {"method": "r²SCAN+U", "program": "dft", "energy_above_hull_meV_per_atom": 95, "magnetic_order": "ferromagnetic"}, "notes_on_the_results": {"notes": ["The couplings are from the energies of collinear orders, with the relaxed crystal held. 24 runs were made, in cells of up to 26 atoms, of which 1 is left out, for moments that changed their sizes or directions. The k-meshes have 72 to 135 points.", "They are fitted to E = −Σ J e·e over pairs of unit vectors, so a positive J favours parallel spins. There are 16 couplings, out to 5.3 Å, which take in those of longer bonds. Of the couplings, 4 are too small to tell from none, and taken as none. The fit has no separate term for 2 bonds within that reach. The fit misses the energies by 1.3 meV per spin, where those energies span 77 meV per spin. With only 9 of the couplings it misses by 2.1, so the others may be standing in for something else, and the results are rough.", "All of one atom's couplings add up to: V1 +107, V2 +95.5, V3 +63.1, V4 +65.5 meV.", "In the model this order is stable against every small turn, so no spiral, canting or other order lies lower.", "The magnons are from linear spin-wave theory without anisotropy. Their stiffness is the geometric mean of three principal values that run from 140 to 200 meV Å².", "With the same couplings, quantum spins that all had one S would have mean-field and Curie–Weiss temperatures (S + 1)/S times as large as these classical ones. But the model's moments differ in size, and if the real spins do too, no such factor holds.", "The remaining notes are on the crystal's structure and ground state.", "Another structure of this formula, one from the Materials Project in space group C2/m, lies 28 meV per atom below the crystal."]}, "run_times": {"this_property": ["r²SCAN+U single point, 8 runs (13 atoms, 135 k-points, spin-polarised): 72 s to 2.0 min each on 4 vCPUs (AMD EPYC), summing to 13 min.", "r²SCAN+U single point, 16 runs (26 atoms, 72 k-points, spin-polarised): 50 s to 2.9 min each on 16 vCPUs, summing to 31 min.", "UppASD, classical Heisenberg Monte Carlo temperature scan with the model's ground state and spin waves (4 spins and 19 couplings per cell, supercells of some thousands of spins): 33 s on 16 vCPUs (AMD EPYC).", "Together these used 9.3 vCPU-hours."]}}